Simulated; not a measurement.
{"formula": "CaMgNp2O8", "space_group": "Cmmm", "property": "magnetic ground state among collinear orders", "method": {"name": "r²SCAN+U (U = 1 eV on Np)", "program": "dft", "known_error": "Our tests don't give its error for the magnetic order of a compound of Np or Pu, and it can choose the wrong order, or give one to a crystal that really has none."}, "notes": ["The moments are spins alone, and a site's is that within a sphere whose radius is about 0.4 of its atom's shortest bond.", "A label such as O3 counts that element's sites, in the structure's order.", "The values with spin–orbit coupling rest on a further run, with no atom moved and the spins started along c. All the others leave it out. A small change in an actinide's spin doesn't show that the coupling matters little.", "The moments on neptunium are the spins alone, without the orbital moment, which opposes the spin and is usually as large or larger. The real moments on neptunium, and their order, may be quite different, or they may vanish.", "With spin–orbit coupling a gap in r²SCAN+U is usually too narrow, so it needn't be nearer the real one than the gap without."], "caution": "Some of these results are doubtful; see the notes after them.", "structure": {"cell": {"a": 6.631, "b": 6.987, "c": 6.951}, "sites": [["Ca", "2a", 0, 0, 0], ["Mg", "2d", 0, 0, 0.5], ["Np", "4l", 0, 0.5, 0.2551], ["O", "4i", 0, 0.3221, 0], ["O", "4j", 0, 0.3103, 0.5], ["O", "8o", 0.2109, 0, 0.2672]], "relaxed_in": "r²SCAN+U (U = 1 eV on Np)", "starting_structure": "a calculated one from the Alexandria database"}, "values": {"magnetic_order": "antiferromagnetic", "kind_of_order_is_decided_in_this_method": true, "net_moment_μB_per_formula_unit": 0.0, "site_moments_μB": {"Np": [0.95, -0.95], "O3": [0.05, -0.05]}, "with_spin_orbit": {"sizes_of_spin_moments_μB": {"Np": 0.87}}, "without_it_on_the_same_k_points": {"sizes_of_spin_moments_μB": {"Np": 0.95}}, "list_of_orders": [{"order": "the ground state's order (spins opposed in all of the Np–Np pairs at 3.40 Å, all at 3.55 Å and half at 4.82 Å)", "energy_meV_per_magnetic_atom": -6.2}, {"order": "spins opposed in all of the Np–Np pairs at 3.40 Å, all at 3.55 Å and none at 4.82 Å", "energy_meV_per_magnetic_atom": -5.5}, {"order": "spins opposed in all of the Np–Np pairs at 3.40 Å, all at 3.55 Å and all at 4.82 Å", "energy_meV_per_magnetic_atom": -5.3}, {"order": "spins opposed in none of the Np–Np pairs at 3.40 Å, all at 3.55 Å and half at 4.82 Å", "energy_meV_per_magnetic_atom": -3.5}, {"order": "parallel spins", "energy_meV_per_magnetic_atom": 0}]}, "ground_state": {"method": "r²SCAN+U", "program": "dft", "energy_above_hull_meV_per_atom": 27}, "notes_on_the_results": {"notes": ["By their coarse meshes of k-points, the list's energies can be several meV off.", "Spins are opposed in all of the Np–Np pairs at 3.40 Å and in all at 3.55 Å. The spins form alternating (112) layers, 2.8 Å apart.", "This is the lowest state found from 13 collinear starts. The list's distances and energies, per Np, are from rougher runs with fewer k-points, on the structure relaxed from parallel spins. With the full k-points, and relaxed only where that promised a gain, this state lies 6.2 meV per Np below parallel spins. Relaxing this order promised next to no gain, so its structure is the one to which the parallel start relaxed. The list leaves out further states, from −3.2 up.", "The electrons with a U may settle in several states, and this is the lowest that a search found in this cell."]}}